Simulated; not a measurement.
{"formula": "C12H14CuF3O2", "space_group": "P-1", "property": "orbital make-up of the electronic states", "method": {"name": "r²SCAN+rVV10, with Löwdin's projections of the states", "program": "our DFT code", "known_error": "In our tests on 61 crystals, our DFT code and VASP agreed within 0.05 eV on a centre and 1 point on a share nine times in ten, but another choice of orbitals often changes a share by 10 to 60% of itself, and typically moves a centre by 0.1 eV, or by 0.3 for an early metal's d and 0.7 for a metal's p."}, "notes": ["Our DFT code projects the states on free atoms' orbitals, made orthogonal by Löwdin's method, and our own script averages over energy, so counts and shares are approximate.", "A shell's centre is the mean energy of the middle 80% of its filled states, over all its element's atoms, and its marks are the means around their 10% and 90% points. Its count includes its share of the bonds, so a formally empty shell has one too.", "Energies are from the valence-band top, and states are counted down to −12 eV. A shell may have gaps between its marks, so its centre is a mean and needn't be a level. Weight in a distant band can pull a mark far out, and the centre too.", "The shares of the highest filled and the lowest empty state are means over any states that are degenerate with them. Those within 0.3 eV can differ, since a flatter band nearby can outweigh that state.", "The rest of the states lies in shells that aren't named, such as most elements' outer s, or in no orbital, as between the atoms. Most metals' empty p shells aren't projected on, so their neighbours' counts and shares take in part of that weight.", "The remaining notes are on the crystal's structure and ground state.", "r²SCAN binds monovalent Cu in oxides too weakly against divalent Cu and the metal, by about 0.1 eV for each Cu atom in our test against measurement. So it makes Cu₂O unstable against CuO and Cu, though the real one is stable.", "r²SCAN+rVV10 puts Cu's and Ag's filled d levels too high, so such a compound's gap is typically 0.6 to 1.1 eV too narrow, and can close."], "caution": "Some of these results are doubtful; see the notes after them.", "structure": {"cell": {"a": 6.559, "b": 10.511, "c": 10.425, "alpha": 102.95, "beta": 106.94, "gamma": 110.05}, "sites": [["Cu", "2i", 0.1017, 0.3318, 0.3563], ["H", "2i", 0.002, 0.5802, 0.9055], ["H", "2i", 0.1111, 0.0186, 0.3725], ["H", "2i", 0.1539, 0.6807, 0.1035], ["H", "2i", 0.1455, 0.1624, 0.8786], ["H", "2i", 0.1371, 0.9764, 0.6016], ["H", "2i", 0.2389, 0.2248, 0.7522], ["H", "2i", 0.1689, 0.0151, 0.0909], ["H", "2i", 0.2746, 0.4763, 0.8301], ["H", "2i", 0.3149, 0.9383, 0.1987], ["H", "2i", 0.3993, 0.1538, 0.8582], ["H", "2i", 0.4393, 0.0195, 0.0911], ["H", "2i", 0.4563, 0.7439, 0.6968], ["H", "2i", 0.4878, 0.3517, 0.1236], ["H", "2i", 0.4532, 0.5143, 0.1726], ["C", "2i", 0.0444, 0.8744, 0.7408], ["C", "2i", 0.0671, 0.8141, 0.8324], ["C", "2i", 0.0664, 0.9918, 0.6837], ["C", "2i", 0.0964, 0.6823, 0.9955], ["C", "2i", 0.1418, 0.8086, 0.9742], ["C", "2i", 0.2223, 0.1424, 0.8009], ["C", "2i", 0.2735, 0.9533, 0.0958], ["C", "2i", 0.2951, 0.6342, 0.4708], ["C", "2i", 0.3343, 0.5147, 0.6501], ["C", "2i", 0.3493, 0.7776, 0.445], ["C", "2i", 0.3677, 0.639, 0.6113], ["C", "2i", 0.4239, 0.5347, 0.8063], ["O", "2i", 0.1895, 0.5255, 0.3542], ["O", "2i", 0.2325, 0.3858, 0.5614], ["F", "2i", 0.1536, 0.7755, 0.3546], ["F", "2i", 0.4394, 0.8934, 0.566], ["F", "2i", 0.507, 0.8011, 0.3841]], "relaxed_in": "r²SCAN+rVV10", "starting_structure": "a measured one from the Crystallography Open Database"}, "values": {"filled_shells": {"Cu 3d": {"electrons_per_atom": 9.5, "centre_eV": -1.41, "lower_mark_eV": -3.4, "upper_mark_eV": -0.4}, "H 1s": {"electrons_per_atom": 0.7, "centre_eV": -5.31, "lower_mark_eV": -9.5, "upper_mark_eV": -3.3}, "C 2p": {"electrons_per_atom": 2.7, "centre_eV": -5.06, "lower_mark_eV": -9.1, "upper_mark_eV": -1.5}, "O 2p": {"electrons_per_atom": 4.7, "centre_eV": -4.42, "lower_mark_eV": -8.1, "upper_mark_eV": -0.8}, "F 2p": {"electrons_per_atom": 5.1, "centre_eV": -6.69, "lower_mark_eV": -10.2, "upper_mark_eV": -4.9}}, "shares_within_0.3_eV_of_the_valence_band_top_percent": {"C 2p": 51, "Cu 3d": 37, "O 2p": 9, "H 1s": 2, "the rest": 1}, "shares_within_0.3_eV_of_the_conduction_band_bottom_percent": {"C 2p": 61, "O 2p": 26, "H 1s": 4, "F 2p": 3, "Cu 3d": 2, "the rest": 4}, "shares_of_the_highest_filled_state_percent": {"C 2p": 59, "Cu 3d": 32, "O 2p": 6, "H 1s": 2, "the rest": 1}, "shares_of_the_lowest_empty_state_percent": {"C 2p": 62, "O 2p": 24, "H 1s": 4, "F 2p": 3, "Cu 3d": 3, "the rest": 4}}, "ground_state": {"method": "r²SCAN+rVV10", "program": "our DFT code", "energy_above_hull_meV_per_atom": 259, "magnetic_order": "none"}, "notes_on_the_results": {"notes": ["What a shell has below the lowest energy that is counted, as in the 2s bands of N, O and F, is left out, so its count can be short. That limit may run through a band here, so the marks and centres of F 2p may depend on it.", "The remaining notes are on the crystal's structure and ground state.", "Its volume ends 9% smaller than in the measured structure from which it began. The calculation leaves out thermal and zero-point expansion."]}, "run_times": {"this_property": ["Our DFT code, r²SCAN+rVV10 single point with density of states (64 atoms, 36 k-points, 324-point k-mesh for the density of states): 3.1 min on 16 vCPUs (Intel Xeon)."]}}